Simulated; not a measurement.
{"formula": "Li3Np2TiS6", "space_group": "C2/m", "property": "magnetic ground state among collinear orders", "method": {"name": "r²SCAN", "program": "dft", "known_error": "On compounds of Ce, Yb and the actinides in our tests, it told rightly whether a magnet has a net moment or is an antiferromagnet in 29 of 41, and gave moments to 30 of 43 that have no magnetic order."}, "notes": ["The moments are spins alone, and a site's is that within a sphere whose radius is about 0.4 of its atom's shortest bond.", "A label such as S1 counts that element's sites, in the structure's order.", "The values with spin–orbit coupling rest on a further run, with no atom moved and the spins started along c. All the others leave it out. A small change in an actinide's spin doesn't show that the coupling matters little.", "A partly filled 5f shell has several states in r²SCAN, and a calculation can end in one that is up to 0.1 eV per atom above the lowest, with another gap and another ranking of the magnetic orders.", "The moments on neptunium are the spins alone, without the orbital moment, which opposes the spin and is usually as large or larger. The real moments on neptunium, and their order, may be quite different, or they may vanish.", "r²SCAN puts the filled 5f levels of neptunium too high and the empty ones too low, so the real gap may be much wider than r²SCAN's.", "The ground state's two gaps alone don't show whether spin–orbit coupling has inverted the bands.", "With spin–orbit coupling a gap in r²SCAN is usually too narrow, unless the bands are inverted, so it needn't be nearer the real one than the gap without."], "caution": "Some of these results are doubtful; see the notes after them.", "values": {"magnetic_order": "antiferromagnetic", "kind_of_order_is_decided_in_this_method": false, "net_moment_μB_per_formula_unit": 0.0, "site_moments_μB": {"Np": [3.57, -3.57], "Ti": [0.9, -0.9], "S1": [0.03, -0.03]}, "with_spin_orbit": {"sizes_of_spin_moments_μB": {"Np": 3.41, "Ti": 0.93}}, "without_it_on_the_same_k_points": {"sizes_of_spin_moments_μB": {"Np": 3.57, "Ti": 0.9}}, "list_of_orders": [{"order": "the ground state's order (spins opposed in none of the Np–Ti pairs at 3.79 Å, none of the Np–Np pairs at 3.82 Å and all at 6.52 Å)", "energy_meV_per_magnetic_atom": -0.6}, {"order": "parallel spins", "energy_meV_per_magnetic_atom": 0}, {"order": "spins opposed in half of the Np–Ti pairs at 3.79 Å, 1/4 of the Np–Np pairs at 3.82 Å and all at 6.52 Å", "energy_meV_per_magnetic_atom": 12.2}, {"order": "spins opposed in all of the Np–Ti pairs at 3.79 Å, all of the Np–Np pairs at 3.82 Å and all at 6.52 Å", "energy_meV_per_magnetic_atom": 21}, {"order": "Np opposed to Ti (spins opposed in all of the Np–Ti pairs at 3.79 Å, none of the Np–Np pairs at 3.82 Å and none at 6.52 Å) (0.7 μB on Ti)", "energy_meV_per_magnetic_atom": 27}]}, "structure": {"cell": {"a": 6.738, "b": 11.557, "c": 6.52, "beta": 109.13}, "sites": [["Li", "2a", 0, 0, 0], ["Li", "4g", 0, 0.3482, 0], ["Np", "4h", 0, 0.1719, 0.5], ["Ti", "2d", 0, 0.5, 0.5], ["S", "4i", 0.2727, 0, 0.7384], ["S", "8j", 0.2399, 0.3462, 0.7517]], "relaxed_in": "r²SCAN", "starting_structure": "a calculated one from the Alexandria database"}, "ground_state": {"method": "r²SCAN", "program": "dft", "energy_above_hull_meV_per_atom": 51}, "notes_on_the_results": {"notes": ["By their coarse meshes of k-points, the list's energies can be several meV off.", "The magnetic order is undecided, since the lowest states are too close to rank with confidence. One of them has a net moment of 9.0 μB per formula unit, and the values are for another. Spins are parallel out to 3.97 Å, and opposed in all of the Np–Np pairs at 6.52 Å and in all of the Ti–Ti pairs at 6.52 Å. The spins form alternating (001) layers, 6.2 Å apart.", "This is the lowest state found from 15 collinear starts. The list's distances and energies, per Np or Ti atom, are from rougher runs with fewer k-points, on the structure relaxed from parallel spins. With the full k-points, and relaxed only where that promised a gain, this state lies 0.7 meV per Np or Ti atom below parallel spins. Relaxing this order promised next to no gain, so its structure is the one to which the parallel start relaxed. The gap depends on the order: in r²SCAN and on the same k-points, another state, with a net moment of 9.0 μB per formula unit, has a gap that is 0.12 eV narrower. The list leaves out further states, from +13.7 up."]}}